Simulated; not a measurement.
{"formula": "GaSe2", "space_group": "P1", "property": "point defect", "of": {"defect": "Se vacancy", "site": ["Se", "1a", 0.4973, 0.8919, 0.2387]}, "method": {"name": "r²SCAN+rVV10 supercell at one k-point, searched from several starting structures in PBEsol, corrected for its size, and set against HSE06's band edges", "program": "VASP 6.6.1, with our DFT code for the band edges and the permittivity, and pydefect 0.10.1 for the correction", "known_error": "Seven anion vacancies' levels were 0.6 eV from measured ones on average; formation energies were 0.5 eV off for Schottky and Frenkel pairs, nearly all in halides, and a like calculation of neutral oxygen vacancies was 0.8 eV off."}, "notes": ["Charges from +2 to −2 were calculated, in a supercell of 48 atoms whose images lie 10.6 Å apart. There, at one mean-value k-point, away from Γ, VASP relaxed 16 defect structures with PBEsol, and then, with r²SCAN+rVV10, the best at each charge that the defect held. A relaxation stops, often at its first step in the second functional, once it is predicted to gain under 4 meV more in the first or 8 meV in the second, and that gain is counted. One that runs out of steps may have up to 50 meV left. The size correction (after Kumagai and Oba) uses a static permittivity of 8.3 to 17.6 by axis. Of three sites it is on the one that is lowest at a charge of 0, by 0.09 and 1.57 eV in PBEsol. Its other charges were started only there, and on another site its levels may differ. Of the four sites that Se has, only three were calculated."], "caution": "Some of these results are doubtful; see the notes after them.", "structure": {"cell": {"a": 3.849, "b": 6.041, "c": 6.901, "alpha": 69.54, "beta": 87.06, "gamma": 81.91}, "sites": [["Ga", "1a", 0, 0, 0], ["Ga", "1a", 0.324, 0.582, 0.739], ["Se", "1a", 0.1234, 0.9949, 0.6667], ["Se", "1a", 0.4014, 0.4863, 0.4292], ["Se", "1a", 0.4973, 0.8919, 0.2387], ["Se", "1a", 0.8427, 0.4184, 0.9709]], "relaxed_in": "r²SCAN+rVV10", "starting_structure": "a calculated one from the Alexandria database"}, "values": {"host_band_gap_eV": 1.6, "stable_charges": [0, -1, -2], "transition_levels": [{"charges": "0/-1", "above_valence_band_eV": 1.02, "below_conduction_band_eV": 0.58}, {"charges": "-1/-2", "above_valence_band_eV": 1.54, "below_conduction_band_eV": 0.06}], "formation_energy_with_fermi_level_at_valence_band_top_eV": {"0": 0.85, "-1": 1.87, "-2": 3.41}, "formation_energy_with_fermi_level_in_mid_gap_eV": 0.85, "growth_for_these_energies": {"favours_the_defect": "most", "chemical_potentials_from_elements_at_0_K_eV": {"Se": 0.0}, "in_equilibrium_with": ["the phases into which the crystal would decompose, in its place", "elemental Se"]}, "unpaired_electrons": {"0": 0, "-1": 1, "-2": 0}, "capture_of_a_carrier": {"charge_before": -1, "captures": "hole", "zero_phonon_line_eV": 1.02, "relaxation_energy_eV": 0.52, "mean_phonon_energy_meV": 15, "huang_rhys_factor": 35.0, "classical_barrier_to_nonradiative_capture_eV": 0.12, "emission_peak_if_radiative_eV": 0.49, "emission_width_at_300_K_eV": 0.39}}, "ground_state": {"method": "r²SCAN+rVV10", "program": "our DFT code", "energy_above_hull_meV_per_atom": 82, "magnetic_order": "none"}, "notes_on_the_results": {"notes": ["From another starting structure this defect rearranged the whole cell, so a lower form exists, its energies are upper limits, and its levels may be wrong.", "Aligned by the mean electrostatic potential, HSE06's valence-band top lies 0.31 eV below r²SCAN+rVV10's, and its conduction-band bottom 0.25 eV above r²SCAN+rVV10's, whose gap is 1.04 eV with the supercell's settings. Unless it is said below, a deep level stays put while those edges move, so its depth changes by that edge's shift.", "At a charge of 0, one Se atom nearby moves 1.7 Å, to lie between two empty sites, and then has 3 Ga at 2.44 to 2.62 Å. At a charge of −1, with one unpaired electron and 42% of the atoms' spin on one Ga, one Se atom nearby moves 2.0 Å, into the empty site (so that the vacancy is then on that atom's site), and then has 2 Ga at 2.38 to 2.42 Å. At a charge of −2, one Ga atom nearby moves 1.4 Å towards the site, and then has 3 Se at 2.45 to 2.73 Å and 1 Ga at 2.46 Å.", "These energies put the crystal 82 meV per atom above its competing phases of other formulas, so it is taken as level with them, which narrows the chemical potentials' range or fixes them.", "At a charge of −1 the defect can capture a hole from the valence-band top, which frees 1.02 eV. The atoms then move, by 7.9 amu^½ Å in mass-weighted distance, and give 0.52 eV to phonons, so the emission peaks at 0.49 eV. Of that relaxation, 0.06 eV is the correction for the cell's size, mostly for the ions' polarisation beyond it. The motion and its forces are only those within the cell. By the forces that set off that motion, the phonons' mean energy is 15 meV, and so the Huang–Rhys factor is 35. That makes the band 0.21 eV wide at half its height in the cold, and 0.39 eV at 300 K. The two states' parabolas cross 0.12 eV up, which is the classical barrier to capture without light. Any error in HSE06's gap passes into these energies. Stiff modes rule the phonons' mean energy, so the Huang–Rhys factor is a lower bound. In our tests in GaN, this method's emission peaks were 0.15 to 0.9 eV too low.", "That near the conduction-band bottom, and at so high a charge, (−1/−2) may not lie in the gap at all, given the error of the correction for the cell's size.", "No growth is in equilibrium with so unstable a crystal. Its own atoms' chemical potentials are on average 0.08 eV higher than those that are used, and one element's may be many times that, which would shift the formation energies, but not the levels.", "The level (−1/−2) lies inside r²SCAN's own conduction band, and would leave the gap if it moved with that edge to HSE06's. At a charge of −1 the vacancy has moved from the site that is named to a neighbouring one, which may be of another kind. Only the nearest neighbours are listed, so longer bonds may be left out.", "The remark that a lower form exists rests on a run at a charge of +3, beyond the charges that were calculated here. So a further charge may be stable, but that doesn't show a lower form at any of these.", "The remaining notes are on the crystal's structure and ground state.", "At its size, the gap in r²SCAN+rVV10 is typically 20 to 40% too narrow, by our tests, and can be under half the real one."]}, "run_times": {"this_property": ["Our DFT code, r²SCAN single point, 2 runs (6 atoms): 13 s (72 k-points) and 30 s (280 k-points) on 4 vCPUs (AMD EPYC).", "Our DFT code, r²SCAN single point with band energies, 3 runs (6 atoms, 72 k-points): from 17 s (bands at 75 k-points) to 27 s (bands at 216 k-points) on 4 vCPUs (AMD EPYC), summing to 66 s.", "Our DFT code, HSE06 single point with band energies (6 atoms, 112 k-points, bands at 4 k-points): 2.2 min on 16 vCPUs (AMD EPYC).", "Our DFT code, r²SCAN single point with band energies (6 atoms, 144 k-points, bands at 4 k-points): 24 s on 4 vCPUs (Intel Xeon).", "Our DFT code, r²SCAN DFPT Γ-point phonons, permittivity and Born charges with their ground state (6 atoms, 160 k-points, 576-point k-mesh for the density and further k-points of its own for the field's response): 1.9 min on 16 vCPUs (AMD EPYC).", "pydefect, finite-size charge corrections, 14 runs: 2 to 3 s each on 4 vCPUs (AMD EPYC), summing to 40 s.", "Its runs, timed or not, include those on the perfect crystal, and any on an element, but not those behind its hull of competing phases."]}}